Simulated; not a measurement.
{"formula": "Mg2AlPaS6", "space_group": "R3", "property": "band gap", "method": {"name": "HSE06, without phonons or spin–orbit coupling, but for the values that name the coupling", "program": "dft", "known_error": "In our three tests on gaps that end in an empty f level, HSE06 without spin–orbit coupling lay 0 to 1.1 eV above the measured optical gap."}, "notes": ["HSE06's band edges were sought on its k-mesh, at points where the ground state's bands lie at or near their edges, and where its own levels pointed to a narrower gap. So a place that symmetry doesn't fix is usually taken from those bands, and is only rough.", "The change that spin–orbit coupling makes to the gap is from HSE06 made self-consistent with it.", "Coordinates of k are in the reciprocal axes of the conventional cell.", "The remaining notes are on the crystal's structure and ground state.", "Few compounds of Pa have been made, so a missing competing phase is likelier than usual."], "structure": {"cell": {"a": 6.415, "c": 17.563}, "sites": [["Mg", "3a", 0, 0, 0], ["Mg", "3a", 0, 0, 0.4993], ["Al", "3a", 0, 0, 0.6936], ["Pa", "3a", 0, 0, 0.1934], ["S", "9b", 0.0239, 0.3348, 0.7651], ["S", "9b", 0.0382, 0.672, 0.2722]], "relaxed_in": "r²SCAN", "starting_structure": "a calculated one from the Alexandria database"}, "values": {"band_gap_eV": 2.75, "gap_type": "indirect", "valence_top_at": "near k = (0.33, 0.19, 0.33)", "conduction_bottom_at": "zone-boundary point k = (0, 0, 1.5)", "least_direct_gap_eV": 2.95, "least_direct_gap_at": "near k = (0, 0, 1.43)", "band_gap_with_spin_orbit_eV": 2.66, "least_direct_gap_with_spin_orbit_eV": 2.85}, "ground_state": {"method": "r²SCAN", "program": "dft", "energy_above_hull_meV_per_atom": 79, "band_gap_eV": 1.92, "band_gap_with_spin_orbit_eV": 1.78, "magnetic_order": "none"}, "run_times": {"this_property": ["HSE06 single point with band energies, 2 runs (10 atoms): 40 s (25 k-points, bands at 5 k-points) and 73 s (4×4×4 k-mesh, bands at 4 k-points) on 16 vCPUs (Intel Xeon).", "HSE06+SOC single point with band energies (10 atoms, 25 k-points, bands at 5 k-points): 2.4 min on 16 vCPUs (Intel Xeon).", "Together these used 69 vCPU-minutes."]}}